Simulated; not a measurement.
{"formula": "Cs3KCo2Br8", "space_group": "P-3m1", "property": "magnetic ordering temperature, exchange couplings and magnons", "method": {"name": "r²SCAN+U+rVV10 (U = 2.3 eV on Co) fit to collinear orders' energies, with a classical Monte Carlo", "program": "The DFT code and UppASD 6.0.2", "known_error": "On oxides and fluorides with a U it was mostly too low, and came within a quarter of the measured ordering temperature for 7 of 9 in our first test but only 1 of 11 in a second, where it gave 0.1 to 2 times the measured one, and it was far too high for a ferromagnetic iodide."}, "notes": ["These values belong to the calculated collinear order, which may well not be the real one, and another order would have others.", "The couplings are from the energies of collinear orders, with the relaxed crystal held. 10 runs were made, in cells of up to 28 atoms. The k-meshes have 9 to 18 points.", "The Curie–Weiss temperature is much rougher than an ordering temperature, and can have the wrong sign where couplings compete.", "With the same couplings, quantum spins S would have mean-field and Curie–Weiss temperatures (S + 1)/S times as large as these classical ones.", "With a U the couplings and magnons may still be too strong. Classical spins order too low, which can hide that in the temperature.", "The remaining notes are on the crystal's structure and ground state.", "In our tests on five chlorides and bromides, the gap in r²SCAN with a U was up to 1.5 eV too narrow.", "r²SCAN+U+rVV10 can choose the wrong magnetic order, or give one to a crystal that really has none."], "caution": "Some of these results are doubtful; see the notes after them.", "structure": {"cell": {"a": 7.79, "c": 10.057}, "sites": [["Cs", "1a", 0, 0, 0], ["Cs", "2d", "1/3", "2/3", 0.378], ["K", "1b", 0, 0, 0.5], ["Co", "2d", "1/3", "2/3", 0.8013], ["Br", "2d", "1/3", "2/3", 0.0361], ["Br", "6i", 0.1703, 0.8297, 0.7021]], "relaxed_in": "r²SCAN+U+rVV10 (U = 2.3 eV on Co)", "starting_structure": "a calculated one from the Alexandria database"}, "values": {"neel_temperature_K": null}, "ground_state": {"method": "r²SCAN+U+rVV10", "program": "dft", "energy_above_hull_meV_per_atom": 44, "magnetic_order": "antiferromagnetic"}, "notes_on_the_results": {"notes": ["The fit is too poor for any of the figures below to be given as a value. Such a misfit comes from couplings of more than two spins, from orbitals that are filled differently in different orders, or from longer couplings than could be fitted.", "They are fitted to E = −Σ J e·e over pairs of unit vectors, so a positive J favours parallel spins. There are 3 couplings, out to 7.8 Å, which take in those of longer bonds. Of the couplings, 1 is too small to tell from none, and taken as none. The fit misses the energies by 0.08 meV per spin, where those energies span 0.92 meV per spin. The spins are Co 3.0 μB, by the orders' net moments.", "The chief couplings in meV, each with the first atom's number of such neighbours and how their spins lie: Co–Co −0.10 (3 at 7.55 Å, 33% opposed), −0.18 (6 at 7.79 Å, 67% opposed).", "All of one atom's couplings add up to: Co +0.25 meV. In such a sum each counts as positive where it favours this order. In the model, parallel spins lie 0.81 meV per spin above this order, with the structure held.", "Cooled in UppASD, the model ends in a spiral or canted state, 0.15 meV per spin below this order. That gain is 54.6% of the cooled state's energy. In that state the Co–Co pairs at 7.55 Å that are parallel in this order have a mean cosine of −0.66, and the Co–Co pairs at 7.79 Å that are parallel in this order have a mean cosine of −0.14. The gain is under twice what the fit misses its own energies by, so it doesn't show which state is really lower.", "In a classical Monte Carlo (UppASD) the cooled state orders at 0.56 K, against 2.1 K in mean field. That state isn't the collinear order that was calculated. In one direction its order has next to no stiffness, since its layers or chains are hardly coupled or since couplings cancel, and a lone layer or chain of such spins never quite orders. So the Monte Carlo's figure is only an estimate: the temperature at which the order spreads across the finite sample that was simulated, or across one of its layers. Whether and where the real crystal orders would depend on its anisotropy and on quantum fluctuations, which are left out. The Curie–Weiss temperature is −5.3 K for these classical spins."]}, "run_times": {"this_property": ["r²SCAN+U+rVV10 single point, 8 runs (28 atoms, spin-polarised): from 10 s (9 k-points) to 27 s (12 k-points) on 16 vCPUs (Intel Xeon), summing to 2.6 min.", "r²SCAN+U+rVV10 single point, 2 runs (14 atoms, 18 k-points, spin-polarised): 18 to 24 s each on 4 vCPUs (Intel Xeon).", "UppASD, classical Heisenberg Monte Carlo temperature scan with the model's ground state (4 spins and 18 couplings per cell, supercells of some thousands of spins): 63 s on 16 vCPUs (AMD EPYC).", "Together these used 61 vCPU-minutes."]}}